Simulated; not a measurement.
{"formula": "C15H11Cl2NOS", "space_group": "P-1", "property": "Bader charges", "method": {"name": "r²SCAN+rVV10, with Bader's analysis of the density", "program": "our DFT code", "known_error": "In our tests on over 100 crystals, our DFT code's and VASP's mean charges of an element differed by 0.01 e in the median, and by about 0.3 e at most, in perchlorates, where our DFT code's match a calculation with all the electrons."}, "notes": ["Sites are numbered by element in the order of the structure's list, and are given only where an element's atoms differ by 0.05 e or more.", "A Bader charge is not an oxidation state: in a salt it's usually smaller, and in an alloy it also counts how the atoms share the space.", "Our own script averages the atoms' charges, and gives any maximum of the density on a bond between two like atoms of a non-metal or metalloid to those atoms.", "The remaining notes are on the crystal's structure and ground state.", "In a crystal of molecules, the gap in r²SCAN+rVV10 was typically 35 to 45% narrower than by G₀W₀ in our tests."], "structure": {"cell": {"a": 7.839, "b": 9.226, "c": 9.85, "alpha": 89.14, "beta": 76.49, "gamma": 73.07}, "sites": [["C", "2i", 0.0124, 0.1909, 0.2909], ["C", "2i", 0.0688, 0.709, 0.9308], ["C", "2i", 0.0919, 0.7448, 0.0611], ["C", "2i", 0.1535, 0.5625, 0.87], ["C", "2i", 0.183, 0.7853, 0.6302], ["C", "2i", 0.1947, 0.6342, 0.131], ["C", "2i", 0.205, 0.0798, 0.0665], ["C", "2i", 0.2571, 0.4515, 0.9392], ["C", "2i", 0.259, 0.6827, 0.5145], ["C", "2i", 0.2755, 0.4883, 0.07], ["C", "2i", 0.2864, 0.8709, 0.668], ["C", "2i", 0.3098, 0.9826, 0.1622], ["C", "2i", 0.437, 0.665, 0.4359], ["C", "2i", 0.4643, 0.8535, 0.5919], ["C", "2i", 0.4622, 0.2496, 0.5232], ["H", "2i", 0.028, 0.8578, 0.1099], ["H", "2i", 0.0637, 0.2809, 0.3217], ["H", "2i", 0.1362, 0.5319, 0.7697], ["H", "2i", 0.1793, 0.6149, 0.4854], ["H", "2i", 0.2108, 0.6625, 0.2327], ["H", "2i", 0.2291, 0.9515, 0.7575], ["H", "2i", 0.3169, 0.3365, 0.8933], ["H", "2i", 0.3542, 0.8645, 0.1226], ["H", "2i", 0.4328, 0.0167, 0.1597], ["H", "2i", 0.4531, 0.0812, 0.3802], ["H", "2i", 0.4971, 0.5837, 0.3469], ["O", "2i", 0.2631, 0.0709, 0.9398], ["N", "2i", 0.0421, 0.1797, 0.1383], ["S", "2i", 0.1549, 0.0074, 0.3329], ["Cl", "2i", 0.2373, 0.2719, 0.6161], ["Cl", "2i", 0.3999, 0.3499, 0.1609]], "relaxed_in": "r²SCAN+rVV10", "starting_structure": "a measured one from the Crystallography Open Database"}, "values": {"mean_charges_e": {"C": 0.14, "H": 0.08, "O": -1.23, "N": -1.27, "S": 0.03, "Cl": -0.26}, "charges_of_unlike_sites_e": {"C1": 0.29, "C2": 0.36, "C3": 0.01, "C4": -0.01, "C5": -0.01, "C6": 0.01, "C7": 1.51, "C8": 0.02, "C9": -0.03, "C10": 0.03, "C11": -0.02, "C12": -0.14, "C13": 0.0, "C14": 0.01, "C15": 0.03, "H1": 0.09, "H2": 0.06, "H3": 0.07, "H4": 0.05, "H5": 0.07, "H6": 0.11, "H7": 0.09, "H8": 0.09, "H9": 0.12, "H10": 0.09, "H11": 0.08}, "mean_basin_volumes_Å3": {"C": 9.6, "H": 6.2, "O": 17.5, "N": 10.8, "S": 25.7, "Cl": 30.5}}, "ground_state": {"method": "r²SCAN+rVV10", "program": "our DFT code", "energy_above_hull_meV_per_atom": 249, "magnetic_order": "none"}, "notes_on_the_results": {"notes": ["The remaining notes are on the crystal's structure and ground state.", "Its volume ends 6% smaller than in the measured structure from which it began. The calculation leaves out thermal and zero-point expansion."]}, "run_times": {"this_property": ["Our DFT code, r²SCAN+rVV10 single point with Bader charges (62 atoms, 60 k-points): 32 s on 16 vCPUs (AMD EPYC)."]}}